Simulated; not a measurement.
{"formula": "Eu2Mg(BO3)2", "space_group": "C2/m", "property": "Bader charges", "method": {"name": "r²SCAN, with Bader's analysis of the density", "program": "our DFT code", "known_error": "In our tests on over 100 crystals, our DFT code's and VASP's mean charges of an element differed by 0.01 e in the median, and by about 0.3 e at most, in perchlorates, where our DFT code's match a calculation with all the electrons."}, "notes": ["A Bader charge is not an oxidation state: in a salt it's usually smaller, and in an alloy it also counts how the atoms share the space.", "Our own script averages the atoms' charges, and gives any maximum of the density on a bond between two like atoms of a non-metal or metalloid to those atoms.", "The remaining notes are on the crystal's structure and ground state.", "r²SCAN can make the volume of a compound of divalent Eu 5% too small.", "r²SCAN puts europium's filled 4f states too high, so the real gap may be much wider than r²SCAN's.", "r²SCAN can choose the wrong magnetic order, or give one to a crystal that really has none."], "caution": "The crystal's structure or ground state is in some doubt; see the notes after the results.", "structure": {"cell": {"a": 9.037, "b": 5.139, "c": 6.088, "beta": 118.91}, "sites": [["Eu", "4i", 0.2082, 0, 0.6798], ["Mg", "2a", 0, 0, 0], ["B", "4i", 0.4368, 0, 0.2342], ["O", "4i", 0.2676, 0, 0.1612], ["O", "8j", 0.0243, 0.2686, 0.2689]], "relaxed_in": "r²SCAN", "starting_structure": "a calculated one, made by putting other elements into a structure from the Materials Project or the Crystallography Open Database and relaxing it with the learned potential PET-OMat"}, "values": {"mean_charges_e": {"Eu": 1.6, "Mg": 1.77, "B": 2.39, "O": -1.62}, "mean_basin_volumes_Å3": {"Eu": 17.1, "Mg": 4.6, "B": 1.5, "O": 13.7}}, "ground_state": {"method": "r²SCAN", "program": "our DFT code", "energy_above_hull_meV_per_atom": 0, "magnetic_order": "ferromagnetic"}, "notes_on_the_results": {"notes": ["The remaining notes are on the crystal's structure and ground state.", "Learned potentials relaxed some other structures of this formula and put them higher, and DFT didn't calculate them, so one may still be lower.", "Going by its formulas, the lowest mixture of competing phases holds more trivalent Eu than the crystal does. r²SCAN binds that ion too weakly, and so puts the crystal too low against that mixture."]}, "run_times": {"this_property": ["Our DFT code, r²SCAN single point with Bader charges (11 atoms, 360 k-points, spin-polarised): 42 s on 16 vCPUs (Intel Xeon)."]}}